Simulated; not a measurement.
{"material": "amorphous Mg₀.₅Zn₀.₅O₀.₇₃N₀.₁₈ on 4H-SiC", "family": "amorphous insulators on GaN and silicon carbide", "design": {"channel": "4H-SiC", "host": "Mg", "guest": "Zn", "share": 0.5, "nitrogen": 0.2}, "what": "one cell of amorphous Mg₀.₅Zn₀.₅O₀.₇₃N₀.₁₈", "formula": "Mg37Zn37N14O53", "method": "Quenched from the melt with the learned potential PET-MAD, which also gave the vibrations, and relaxed with its cell in r²SCAN (our DFT code). The gap with vibrations is from one snapshot, so its difference from the gap at rest is noisy. A gap is at Γ. It passes over one filled level for every 20 anions, and up to as many empty ones that are spread over fewer than ten atoms. The optical permittivity is from r²SCAN in VASP.", "check_against_measurements": {"summary": "Barriers for holes were compared with 18 photoemission values from three groups, mostly of simple oxides on GaN. A change of insulator within one group's values was 0.63 eV off, against 1.03 eV for predicting no change, but among the metal oxides alone it was hardly better than predicting no change. Barriers for electrons failed the same check (1.6 eV off, no better than no change), and oxynitrides, the interface's own dipole and the other properties are unchecked.", "properties": {"barrier for holes": {"bar": "missed, with an error in a change of 0.63 eV, where 0.5 was allowed and predicting no change gives 1.03", "least_change_taken_as_resolved": "0.65 eV"}}, "failed": {"barrier for electrons": "an error in a change of 1.63 eV, against a bar of 0.50 and 1.60 for predicting no change"}}, "known_limit": "Against 12 measured cases on GaN and SiC, ten of this method's conduction edges were within about 0.8 eV, as often high as low. MgO's was about 3 eV too low, and that of an oxide of Al and Ti 1.5 eV too high. So a change in the barrier for electrons between insulators was no better than predicting none.", "caveats": ["By our own rule, a cell is partly crystallised if its cations' strongest Bragg peak is over half a perfect crystal's. Glassy ones have 0.15 to 0.4 of it, and some lie between.", "The hybrid's gaps of these glasses can miss those of real films by about 2 eV either way. Silica's is 9.9 eV against a measured 8.9 (Afanas'ev and Stesmans, 2000), and MgO's barriers on GaN are 2.3 eV for holes and 0.1 for electrons, against a measured 1.2 and 2.8 (Supardan and colleagues, 2019)."], "quench_ps": 14.4, "partly_crystallised": false, "density_g_cm3": 3.898, "optical_permittivity_zz": 3.967, "gap_ev": {"r2scan": 1.359, "hse06": 2.241, "dielectric_dependent_pbe0": 2.971, "dielectric_dependent_pbe0_with_vibrations": 3.022}, "cations": {"Mg": {"anions_around": 4.243, "median_bond_angstrom": 2.025}, "Zn": {"anions_around": 3.378, "median_bond_angstrom": 1.953}}, "largest_force_left_ev_angstrom": 0.03, "structure_from_learned_potential": {"lattice_angstrom": [[12.306, 0.0, 0.0], [0.0, 12.306, 0.0], [0.0, 0.0, 12.306]], "sites_fractional": [["O", 0.7414, 0.5109, 0.5382], ["Zn", 0.3018, 0.8598, 0.0177], ["Zn", 0.0829, 0.9422, 0.5467], ["Mg", 0.5611, 0.238, 0.4694], ["Mg", 0.3682, 0.754, 0.8275], ["Zn", 0.8485, 0.0114, 0.8982], ["Mg", 0.4232, 0.222, 0.2336], ["Mg", 0.6343, 0.0203, 0.9061], ["O", 0.9009, 0.5269, 0.73], ["O", 0.4148, 0.2303, 0.4051], ["O", 0.4744, 0.621, 0.8218], ["O", 0.3489, 0.7406, 0.4843], ["O", 0.7941, 0.1904, 0.1648], ["N", 0.9544, 0.5305, 0.4014], ["Mg", 0.6253, 0.8263, 0.0769], ["Zn", 0.045, 0.8445, 0.2452], ["Zn", 0.2953, 0.7515, 0.3419], ["Zn", 0.2266, 0.961, 0.7446], ["O", 0.7463, 0.5505, 0.9605], ["O", 0.7157, 0.9007, 0.9697], ["Mg", 0.7026, 0.882, 0.702], ["Mg", 0.2134, 0.9987, 0.2335], ["O", 0.6505, 0.4479, 0.7783], ["O", 0.2566, 0.433, 0.3679], ["Mg", 0.3909, 0.5038, 0.2643], ["Mg", 0.7132, 0.4011, 0.9201], ["N", 0.0942, 0.2637, 0.9831], ["O", 0.7591, 0.0317, 0.3538], ["Zn", 0.3239, 0.3339, 0.8835], ["Mg", 0.7192, 0.6811, 0.5334], ["Mg", 0.6577, 0.9755, 0.4624], ["Mg", 0.0821, 0.1412, 0.8744], ["O", 0.8021, 0.281, 0.6944], ["Zn", 0.8606, 0.24, 0.8493], ["Zn", 0.5314, 0.0683, 0.6131], ["O", 0.2854, 0.9988, 0.0844], ["Zn", 0.953, 0.3063, 0.666], ["O", 0.4825, 0.4948, 0.3998], ["O", 0.2594, 0.2143, 0.2207], ["O", 0.0584, 0.5473, 0.9537], ["N", 0.0533, 0.3917, 0.5867], ["Mg", 0.3194, 0.07, 0.9414], ["O", 0.521, 0.3553, 0.5709], ["O", 0.3122, 0.6426, 0.224], ["Zn", 0.977, 0.6749, 0.0337], ["Zn", 0.7202, 0.2148, 0.0333], ["O", 0.3881, 0.0481, 0.6556], ["O", 0.9084, 0.7014, 0.8918], ["Mg", 0.497, 0.215, 0.9443], ["Mg", 0.3726, 0.3672, 0.4924], ["N", 0.9998, 0.3435, 0.221], ["Zn", 0.198, 0.7119, 0.1413], ["Zn", 0.2742, 0.1676, 0.3854], ["Mg", 0.2024, 0.4093, 0.6733], ["O", 0.8741, 0.3665, 0.941], ["Zn", 0.5447, 0.431, 0.0876], ["O", 0.3447, 0.2263, 0.9918], ["Mg", 0.226, 0.7307, 0.6074], ["Mg", 0.9981, 0.183, 0.2953], ["Mg", 0.9052, 0.5269, 0.8944], ["O", 0.2518, 0.6759, 0.7548], ["Mg", 0.4189, 0.6791, 0.0965], ["Zn", 0.5908, 0.3985, 0.2917], ["Mg", 0.1633, 0.3341, 0.2819], ["O", 0.3241, 0.9072, 0.8624], ["Mg", 0.7235, 0.1217, 0.7172], ["O", 0.2059, 0.8392, 0.2586], ["O", 0.8984, 0.6101, 0.1599], ["O", 0.2241, 0.1027, 0.814], ["Mg", 0.8633, 0.8536, 0.507], ["N", 0.9305, 0.8172, 0.3524], ["O", 0.2894, 0.704, 0.9919], ["Mg", 0.8656, 0.6841, 0.7339], ["Zn", 0.9631, 0.3795, 0.441], ["O", 0.7356, 0.458, 0.2497], ["Mg", 0.8274, 0.7265, 0.2596], ["Mg", 0.4952, 0.8024, 0.5382], ["O", 0.9471, 0.9927, 0.5263], ["Mg", 0.3515, 0.5492, 0.7479], ["O", 0.2974, 0.0137, 0.3756], ["Mg", 0.992, 0.6888, 0.4358], ["O", 0.5551, 0.6529, 0.5613], ["N", 0.2437, 0.4505, 0.8295], ["O", 0.8935, 0.7071, 0.5737], ["Zn", 0.0071, 0.0263, 0.0888], ["O", 0.6608, 0.2625, 0.347], ["N", 0.5293, 0.5733, 0.1503], ["O", 0.3166, 0.5041, 0.5915], ["O", 0.7053, 0.8488, 0.5435], ["Mg", 0.675, 0.1254, 0.2496], ["Zn", 0.6418, 0.5945, 0.8527], ["Mg", 0.3317, 0.9645, 0.5256], ["O", 0.1153, 0.6407, 0.5296], ["O", 0.4584, 0.369, 0.2109], ["O", 0.717, 0.6683, 0.3698], ["Zn", 0.7723, 0.7729, 0.9039], ["Zn", 0.4588, 0.9956, 0.1015], ["Mg", 0.8084, 0.3127, 0.2644], ["O", 0.4429, 0.2597, 0.7955], ["N", 0.6049, 0.3185, 0.005], ["Zn", 0.1229, 0.405, 0.9272], ["Mg", 0.5501, 0.3438, 0.7222], ["Zn", 0.5919, 0.4848, 0.5184], ["Zn", 0.1835, 0.5243, 0.4621], ["O", 0.7114, 0.7292, 0.1547], ["O", 0.1247, 0.2148, 0.3921], ["O", 0.4841, 0.0511, 0.941], ["Zn", 0.9386, 0.056, 0.6675], ["Zn", 0.8989, 0.9743, 0.3171], ["Zn", 0.3264, 0.1833, 0.7123], ["Zn", 0.132, 0.2674, 0.5317], ["O", 0.0675, 0.7781, 0.1015], ["O", 0.9953, 0.024, 0.944], ["Zn", 0.4129, 0.5963, 0.5017], ["O", 0.468, 0.834, 0.0772], ["Zn", 0.9662, 0.4956, 0.2398], ["N", 0.7482, 0.138, 0.894], ["Zn", 0.7734, 0.4425, 0.6788], ["Zn", 0.7718, 0.1723, 0.46], ["O", 0.8886, 0.2487, 0.3998], ["Mg", 0.1888, 0.6136, 0.8893], ["Mg", 0.9779, 0.5488, 0.5886], ["Zn", 0.6101, 0.6423, 0.2606], ["N", 0.7052, 0.7243, 0.7642], ["O", 0.2698, 0.279, 0.6023], ["Zn", 0.2109, 0.231, 0.0768], ["O", 0.9893, 0.1744, 0.75], ["N", 0.6586, 0.1249, 0.5548], ["Mg", 0.744, 0.5713, 0.1151], ["O", 0.4587, 0.8207, 0.696], ["Mg", 0.4546, 0.9581, 0.7807], ["N", 0.2045, 0.8954, 0.6076], ["Mg", 0.5534, 0.6987, 0.7121], ["O", 0.826, 0.9789, 0.7366], ["O", 0.4953, 0.9453, 0.4713], ["N", 0.5184, 0.0809, 0.2156], ["Zn", 0.4541, 0.0158, 0.3362], ["O", 0.6043, 0.0015, 0.7492], ["N", 0.0318, 0.0254, 0.2352], ["Zn", 0.9718, 0.3172, 0.068], ["Zn", 0.7955, 0.5274, 0.3845]]}, "structure_after_r2scan": {"lattice_angstrom": [[12.349, -0.061, -0.057], [-0.061, 12.471, -0.024], [-0.057, -0.024, 12.066]], "sites_fractional": [["O", 0.7369, 0.5152, 0.5379], ["Zn", 0.2946, 0.8603, 0.0178], ["Zn", 0.0827, 0.9413, 0.5394], ["Mg", 0.5619, 0.239, 0.4694], ["Mg", 0.3664, 0.756, 0.8294], ["Zn", 0.8484, 0.0149, 0.897], ["Mg", 0.4205, 0.2225, 0.2285], ["Mg", 0.6347, 0.0207, 0.9075], ["O", 0.9005, 0.5258, 0.7283], ["O", 0.4159, 0.2308, 0.4035], ["O", 0.4757, 0.6241, 0.8279], ["O", 0.3485, 0.7394, 0.4884], ["O", 0.797, 0.1915, 0.1648], ["N", 0.9515, 0.5308, 0.4054], ["Mg", 0.6267, 0.8251, 0.0743], ["Zn", 0.0434, 0.8452, 0.2454], ["Zn", 0.2928, 0.7491, 0.3453], ["Zn", 0.2248, 0.9635, 0.7424], ["O", 0.7525, 0.5465, 0.9589], ["O", 0.7187, 0.9026, 0.9695], ["Mg", 0.7047, 0.8812, 0.7044], ["Mg", 0.2115, 0.9961, 0.2365], ["O", 0.6488, 0.4499, 0.7771], ["O", 0.2557, 0.4329, 0.3673], ["Mg", 0.3919, 0.5038, 0.2613], ["Mg", 0.7152, 0.4006, 0.9183], ["N", 0.0916, 0.2642, 0.9826], ["O", 0.7591, 0.0311, 0.3525], ["Zn", 0.3263, 0.3336, 0.8884], ["Mg", 0.7163, 0.6821, 0.5317], ["Mg", 0.6581, 0.9753, 0.462], ["Mg", 0.0812, 0.1428, 0.8711], ["O", 0.8016, 0.2846, 0.6927], ["Zn", 0.8607, 0.2395, 0.8482], ["Zn", 0.5299, 0.0653, 0.6116], ["O", 0.285, 0.9965, 0.0872], ["Zn", 0.9505, 0.3113, 0.6632], ["O", 0.4781, 0.4951, 0.4015], ["O", 0.2578, 0.2159, 0.2217], ["O", 0.06, 0.5458, 0.9555], ["N", 0.0569, 0.3929, 0.5883], ["Mg", 0.3186, 0.0681, 0.9429], ["O", 0.5229, 0.3557, 0.5704], ["O", 0.3101, 0.643, 0.2256], ["Zn", 0.9807, 0.6743, 0.0338], ["Zn", 0.7203, 0.2169, 0.0322], ["O", 0.3867, 0.0469, 0.6568], ["O", 0.9109, 0.7, 0.8917], ["Mg", 0.4963, 0.2123, 0.9466], ["Mg", 0.3748, 0.369, 0.4897], ["N", 0.9995, 0.3443, 0.2272], ["Zn", 0.1966, 0.7131, 0.1441], ["Zn", 0.2747, 0.169, 0.3887], ["Mg", 0.2078, 0.409, 0.6745], ["O", 0.8751, 0.3657, 0.9406], ["Zn", 0.5433, 0.434, 0.0817], ["O", 0.3451, 0.2224, 0.9956], ["Mg", 0.224, 0.7316, 0.6085], ["Mg", 0.9966, 0.1811, 0.2979], ["Mg", 0.908, 0.5244, 0.8945], ["O", 0.2528, 0.6735, 0.7557], ["Mg", 0.4164, 0.6819, 0.0954], ["Zn", 0.5926, 0.3936, 0.2854], ["Mg", 0.1632, 0.3312, 0.284], ["O", 0.321, 0.9081, 0.8628], ["Mg", 0.7226, 0.1189, 0.715], ["O", 0.2039, 0.8386, 0.2645], ["O", 0.9034, 0.6113, 0.1624], ["O", 0.2229, 0.103, 0.814], ["Mg", 0.8627, 0.8525, 0.5089], ["N", 0.9298, 0.8171, 0.353], ["O", 0.2874, 0.7066, 0.9923], ["Mg", 0.8634, 0.6801, 0.7337], ["Zn", 0.9661, 0.3798, 0.4375], ["O", 0.736, 0.4571, 0.2463], ["Mg", 0.8272, 0.7275, 0.2568], ["Mg", 0.4936, 0.8027, 0.5391], ["O", 0.9472, 0.992, 0.5195], ["Mg", 0.3542, 0.5507, 0.7518], ["O", 0.2988, 0.0173, 0.3761], ["Mg", 0.9901, 0.6887, 0.4372], ["O", 0.5541, 0.6559, 0.5621], ["N", 0.248, 0.4512, 0.8353], ["O", 0.8923, 0.7081, 0.5741], ["Zn", 0.0066, 0.0262, 0.0891], ["O", 0.6626, 0.2635, 0.3458], ["N", 0.5212, 0.5729, 0.1476], ["O", 0.3199, 0.5021, 0.5937], ["O", 0.7054, 0.8486, 0.5425], ["Mg", 0.6766, 0.126, 0.2488], ["Zn", 0.644, 0.5947, 0.855], ["Mg", 0.3313, 0.9622, 0.525], ["O", 0.1163, 0.6393, 0.5286], ["O", 0.4579, 0.3687, 0.2081], ["O", 0.7164, 0.6678, 0.3654], ["Zn", 0.7776, 0.7735, 0.9081], ["Zn", 0.4594, 0.9916, 0.1026], ["Mg", 0.809, 0.3133, 0.2663], ["O", 0.4416, 0.2595, 0.7968], ["N", 0.605, 0.3192, 0.003], ["Zn", 0.1247, 0.4043, 0.9289], ["Mg", 0.5472, 0.3453, 0.7247], ["Zn", 0.5887, 0.4868, 0.5183], ["Zn", 0.1858, 0.5249, 0.4619], ["O", 0.7136, 0.724, 0.1454], ["O", 0.125, 0.2104, 0.3951], ["O", 0.4835, 0.05, 0.9391], ["Zn", 0.9386, 0.0588, 0.661], ["Zn", 0.9, 0.9742, 0.3219], ["Zn", 0.3263, 0.1822, 0.7107], ["Zn", 0.1295, 0.2668, 0.5358], ["O", 0.0697, 0.7806, 0.0995], ["O", 0.9957, 0.0255, 0.9412], ["Zn", 0.4123, 0.5971, 0.5037], ["O", 0.4702, 0.8338, 0.0751], ["Zn", 0.9692, 0.4963, 0.242], ["N", 0.7471, 0.1385, 0.8918], ["Zn", 0.7713, 0.4427, 0.6765], ["Zn", 0.7711, 0.1732, 0.4617], ["O", 0.8892, 0.2474, 0.4036], ["Mg", 0.1907, 0.6112, 0.8919], ["Mg", 0.981, 0.5458, 0.5877], ["Zn", 0.6101, 0.6371, 0.2554], ["N", 0.7058, 0.7252, 0.7668], ["O", 0.2709, 0.28, 0.602], ["Zn", 0.2084, 0.2297, 0.0761], ["O", 0.9868, 0.1772, 0.7453], ["N", 0.6562, 0.1239, 0.5526], ["Mg", 0.7531, 0.5685, 0.1145], ["O", 0.4573, 0.8207, 0.6995], ["Mg", 0.4534, 0.9582, 0.7826], ["N", 0.2026, 0.8939, 0.6046], ["Mg", 0.5528, 0.7018, 0.7165], ["O", 0.8266, 0.9821, 0.7321], ["O", 0.495, 0.944, 0.4716], ["N", 0.5191, 0.085, 0.2129], ["Zn", 0.4542, 0.0212, 0.3364], ["O", 0.6045, 0.9975, 0.7481], ["N", 0.0321, 0.0251, 0.2382], ["Zn", 0.9712, 0.3178, 0.0699], ["Zn", 0.7943, 0.5283, 0.3844]]}, "run_times": ["r²SCAN and HSE06 on the channel's crystal in our DFT code (8 atoms): 8 s on 16 vCPUs (Intel Xeon).", "melt, quench and vibrations of the glass with PET-MAD, 6 runs (141 atoms): 3,472 to 3,669 s each on 4 vCPUs (AMD EPYC).", "r²SCAN relaxation of the glass in our DFT code, 6 runs (141 atoms): 331 to 997 s each on 16 vCPUs (AMD EPYC, Intel Xeon).", "levels of the glass in our DFT code, once with HSE06 and twice with dielectric-dependent PBE0, 6 runs (141 atoms): 510 to 981 s each on 16 vCPUs (AMD EPYC, Intel Xeon).", "melt and quench of the insulator on the channel with PET-MAD, 10 runs (309 atoms): 770 to 2,402 s each on 16 vCPUs (AMD EPYC, Intel Xeon).", "r²SCAN relaxation of the stack in our DFT code, 10 runs (405 atoms): 262 to 805 s each on 16 vCPUs (AMD EPYC, Intel Xeon)."]}